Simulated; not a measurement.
{"material": "amorphous Ge₃₅As₃₀Se₃₅", "family": "selector and phase-change alloys", "design": {"base": "Ge", "second": "Se", "second_percent": 35, "third": "As", "third_percent": 30, "fourth": null, "fourth_percent": 0}, "nominal_atomic_percent": {"As": 30.0, "Ge": 35.0, "Se": 35.0}, "method": "One cell of this glass, which learned potentials quenched from the melt and DFT then relaxed. One cell's values scatter about the glass's. The melts were cooled under a load, which was chosen to bring six trial glasses near their measured densities. So fast a quench leaves more disorder than a real glass has, and the composition may really crystallise or unmix. VASP then calculated the cells in r²SCAN+rVV10 at one k-point, without spin. A cell counts as relaxed if no force is over 0.15 eV/Å. A learned potential proposes how the ions follow a strain or a field, and directions in which it slides are pinned. That can leave one cell's modulus a fifth too high. The moduli are Voigt's averages, an upper bound. Neighbours are counted within 0.4 Å of the sum of their covalent radii but not across four-membered rings, and their means are over the atoms. The mean bond length averages each kind of bond's median. The formation energy is from the elements' crystals and molecules, whose runs had their own cutoff and k-meshes, with no correction. The electrons' responses are plain r²SCAN's. The spectrum is of independent electrons on a finer mesh, with the empty bands raised by HSE06's shift. Tauc's line is fitted where α is 100,000 to 400,000 per cm. The index is at 1550 nm, from that spectrum alone. The index leaves out the defects' absorption, below the Tauc gap or under 0.25 eV in r²SCAN. A nearly gapless cell's index can be a fifth from the others'.", "check_against_measurements": {"summary": "Against measurements on chalcogenide films and glasses, this method's mean error, and its root-mean-square error in a change, were: density 3% low and 4% (32 cases, and 1 with no value); Young's modulus 14% low and 20% (32 cases); index 7% high and 11% (18 cases); dielectric constant κ 4% high and 24% (8 cases, and 2 with no value); Tauc gap 22% low and 29% (27 cases). Over amorphous materials of all sorts, they were 1% high and 2% for 50 bond lengths, and 1% high and 13% for 53 coordination numbers. Between like materials the Tauc gap did no better than predicting no change. There were too few cases to judge dielectric constant κ. No formation energy or thermal conductivity was compared.", "properties": {"density": {"bar": "met", "least_change_taken_as_resolved": "10%"}, "Young's modulus": {"bar": "missed, with an error in a change of 20%, against a bar of 13% and 44% for predicting no change", "least_change_taken_as_resolved": "22%"}, "refractive index": {"bar": "missed, with an error in a change of 11%, against a bar of 3.5% and 22% for predicting no change", "least_change_taken_as_resolved": "13%"}, "mean bond length": {"bar": "missed, with an error in a change of 2.7% among films, against a bar of 2% and 22% for predicting no change", "least_change_taken_as_resolved": "4%"}, "mean coordination number": {"bar": "missed, with an error in a change of 13% (15% among films), against a bar of 10% and 69% for predicting no change", "least_change_taken_as_resolved": "17%"}}, "failed": {"Tauc gap, between like materials": "an error in a change of 29%, against a bar of 9% and 24% for predicting no change"}}, "atoms_in_the_cell": {"As": 30, "Ge": 35, "Se": 35}, "density_g_per_cm3": 4.725, "youngs_modulus_gpa": 29.114, "mean_coordination": 3.02, "mean_bond_length_angstrom": 2.444, "formation_energy_ev_per_atom": -0.054, "bulk_modulus_gpa": 21.962, "shear_modulus_gpa": 11.381, "failures": [], "structure_from_the_learned_potential": {"cubic_cell_side_angstrom": 13.829, "positions_angstrom": {"As": [[1.961, 8.381, 9.017], [0.475, 6.568, 8.229], [6.834, 8.94, 3.601], [0.156, 0.945, 6.861], [8.089, 8.291, 5.641], [3.567, 8.3, 1.55], [0.622, 9.962, 0.575], [5.584, 6.129, 1.241], [8.37, 10.259, 7.089], [0.256, 9.08, 2.896], [6.229, 11.051, 10.747], [6.291, 11.503, 6.696], [1.941, 5.151, 6.706], [7.296, 13.49, 7.703], [11.637, 0.72, 12.548], [10.731, 10.156, 13.051], [9.011, 4.074, 5.335], [12.336, 11.314, 0.679], [13.338, 6.907, 1.879], [11.325, 7.791, 13.133], [13.791, 7.78, 13.398], [0.444, 0.769, 9.282], [7.854, 6.715, 0.327], [6.739, 6.501, 3.38], [5.242, 7.977, 8.551], [10.922, 7.58, 1.743], [4.981, 5.95, 5.024], [1.434, 6.504, 4.656], [8.051, 3.121, 7.45], [3.546, 9.246, 7.327]], "Ge": [[3.368, 7.841, 5.282], [11.158, 12.71, 4.476], [3.708, 5.871, 10.389], [6.198, 12.094, 4.079], [10.721, 2.314, 5.165], [10.632, 5.51, 6.525], [11.827, 10.79, 10.996], [6.172, 13.336, 9.902], [7.936, 13.37, 13.227], [13.318, 1.041, 2.474], [5.544, 0.898, 6.589], [11.565, 1.04, 7.099], [0.258, 10.042, 8.409], [2.32, 2.937, 4.21], [0.94, 12.183, 9.477], [9.026, 4.509, 0.184], [3.973, 0.014, 11.045], [13.656, 7.643, 6.09], [2.865, 1.169, 9.143], [4.868, 3.299, 4.245], [0.217, 3.373, 6.278], [11.525, 3.253, 12.552], [4.334, 9.298, 3.588], [5.839, 3.681, 1.878], [7.672, 5.394, 8.328], [8.219, 11.138, 12.177], [2.665, 2.413, 0.97], [6.438, 6.883, 6.787], [6.188, 12.485, 1.133], [6.958, 7.04, 11.874], [10.087, 0.458, 10.663], [4.878, 9.645, 0.086], [11.756, 9.781, 2.444], [1.412, 3.767, 11.697], [7.083, 9.541, 9.056]], "Se": [[9.998, 0.291, 0.389], [7.242, 10.168, 0.527], [3.808, 11.566, 3.957], [2.32, 4.419, 2.177], [8.071, 2.923, 1.667], [6.095, 0.814, 4.298], [12.273, 4.273, 7.679], [4.196, 11.9, 13.604], [11.314, 4.238, 0.907], [4.897, 2.058, 0.347], [9.762, 6.495, 8.524], [6.429, 5.066, 10.489], [2.443, 3.627, 9.494], [0.079, 10.018, 6.046], [3.21, 0.62, 6.777], [10.073, 12.06, 9.89], [11.483, 7.253, 5.165], [13.423, 12.839, 3.828], [8.539, 8.352, 10.699], [10.932, 12.611, 6.835], [2.849, 5.359, 12.647], [12.779, 3.197, 4.156], [4.866, 8.224, 11.894], [9.906, 0.722, 3.634], [12.074, 9.118, 9.357], [5.68, 3.258, 6.931], [0.025, 11.784, 11.645], [2.082, 0.873, 2.739], [1.193, 1.799, 13.023], [10.717, 2.081, 9.08], [10.047, 10.742, 3.815], [9.43, 4.019, 11.704], [7.74, 0.975, 11.253], [13.048, 4.542, 11.232], [3.26, 11.795, 9.81]]}}, "structure_relaxed_by_dft": {"cubic_cell_side_angstrom": 13.847, "positions_angstrom": {"As": [[1.878, 8.27, 9.045], [0.434, 6.444, 8.107], [7.058, 8.795, 3.676], [0.265, 0.828, 6.684], [8.174, 8.237, 5.822], [3.433, 8.357, 1.806], [0.314, 10.092, 0.483], [5.615, 6.088, 1.33], [8.44, 10.248, 7.224], [0.235, 9.159, 2.812], [6.266, 11.084, 10.964], [6.331, 11.498, 6.782], [2.041, 5.229, 6.596], [7.306, 13.49, 7.863], [11.692, 0.888, 12.343], [10.471, 10.213, 13.06], [9.032, 3.974, 5.423], [12.019, 11.371, 0.755], [13.351, 6.969, 1.753], [11.039, 7.801, 13.187], [13.51, 7.912, 13.24], [0.448, 0.701, 9.137], [7.834, 6.663, 0.366], [6.774, 6.336, 3.533], [5.216, 8.12, 8.716], [10.886, 7.523, 1.792], [4.985, 5.937, 5.29], [1.627, 6.692, 4.588], [8.124, 3.148, 7.677], [3.481, 9.359, 7.486]], "Ge": [[3.545, 7.973, 5.431], [11.275, 12.602, 4.589], [3.811, 5.767, 10.154], [6.829, 12.167, 4.34], [10.76, 2.198, 5.085], [10.768, 5.344, 6.556], [11.63, 10.905, 11.02], [6.177, 13.354, 10.065], [7.921, 0.027, 13.585], [13.289, 0.935, 2.287], [5.647, 0.997, 6.756], [11.717, 1.078, 7.029], [0.176, 9.96, 8.504], [2.561, 2.863, 3.937], [0.879, 12.133, 9.501], [9.02, 4.491, 0.105], [3.912, 13.813, 11.153], [13.716, 7.606, 6.009], [2.906, 1.053, 9.12], [5.133, 3.155, 4.121], [0.661, 3.187, 5.793], [11.571, 3.393, 12.411], [4.585, 9.309, 3.66], [5.733, 3.589, 1.701], [7.783, 5.469, 8.434], [8.081, 11.487, 12.632], [2.583, 2.469, 0.732], [6.432, 6.968, 6.979], [5.477, 12.574, 1.368], [6.924, 7.054, 11.959], [10.04, 0.61, 10.565], [4.698, 9.59, 0.22], [11.698, 9.73, 2.518], [1.378, 3.86, 11.528], [7.14, 9.593, 9.235]], "Se": [[10.264, 0.484, 0.33], [6.965, 10.426, 0.835], [4.423, 11.737, 3.673], [2.076, 4.385, 2.009], [8.004, 2.878, 1.533], [6.39, 0.937, 4.49], [12.548, 4.055, 7.361], [3.801, 11.741, 13.572], [11.335, 4.285, 0.787], [4.76, 2.277, 13.732], [9.968, 6.442, 8.53], [6.458, 5.063, 10.564], [2.467, 3.559, 9.377], [13.824, 9.996, 6.149], [3.349, 0.481, 6.787], [9.913, 12.18, 9.912], [11.619, 6.972, 5.02], [13.475, 12.751, 3.715], [8.554, 8.255, 10.721], [11.141, 12.613, 6.956], [2.765, 5.543, 12.415], [12.784, 2.99, 3.904], [4.831, 8.222, 12.029], [9.85, 0.461, 3.739], [11.996, 9.136, 9.509], [5.695, 3.247, 7.453], [13.649, 11.921, 11.661], [2.093, 0.841, 2.494], [1.094, 1.868, 12.82], [10.874, 2.202, 8.983], [10.162, 10.58, 4.128], [9.45, 4.122, 11.609], [7.72, 1.082, 11.309], [13.053, 4.694, 11.07], [3.168, 11.707, 9.973]]}}, "run_times": ["melt and quench on a learned NEP in LAMMPS, and an anneal on PET-MAD-S 1.6, 6 runs (100 atoms): 912 to 1,420 s each on 4 vCPUs (AMD EPYC).", "r²SCAN+rVV10 relaxation in VASP, 6 runs (100 atoms): 367 to 1,261 s each on 16 vCPUs (AMD EPYC, Intel Xeon).", "r²SCAN response to a field in VASP, with no result: 5,042 s on 16 vCPUs (AMD EPYC).", "r²SCAN+rVV10 elastic constants in VASP, 6 runs (100 atoms): 660 to 935 s each on 16 vCPUs (AMD EPYC, Intel Xeon).", "HSE06 levels in VASP, 4 runs (100 atoms): 119 to 223 s each on 16 vCPUs (AMD EPYC, Intel Xeon).", "r²SCAN optical spectrum in VASP, 4 runs (100 atoms): 542 to 663 s each on 16 vCPUs (AMD EPYC, Intel Xeon).", "r²SCAN response to a field in VASP, 3 runs (100 atoms): 1,212 to 2,879 s each on 16 vCPUs (AMD EPYC, Intel Xeon).", "r²SCAN+rVV10 force constants in VASP, 3 runs (100 atoms): 396 to 554 s each on 16 vCPUs (AMD EPYC, Intel Xeon)."]}